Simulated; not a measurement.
{"formula": "BaAg2Sn2", "space_group": "C2/m", "property": "plasma frequency and Fermi velocity", "method": {"name": "r²SCAN", "program": "The DFT code and BoltzTraP2 26.3.1", "known_error": "In our tests on 28 metals, its plasma frequencies missed the measured ones by 13% in the median and were mostly too high, most of all in the magnets Fe and FeSn, at 1.7 and 2.6 times the measured."}, "notes": ["BoltzTraP2 interpolated the bands from 447 irreducible k-points. The sums over the Fermi surface are at 300 K, without spin–orbit coupling. The plasma frequency is Drude's, unscreened. All electrons are taken to have one mean free path λ, which isn't calculated. Correlations that make electrons heavier are left out."], "structure": {"cell": {"a": 6.858, "b": 6.859, "c": 6.676, "beta": 120.55}, "sites": [["Ba", "2a", 0, 0, 0], ["Ag", "4h", 0, 0.2427, 0.5], ["Sn", "4i", 0.3792, 0, 0.7484]], "relaxed_in": "r²SCAN", "starting_structure": "a calculated one from the Alexandria database"}, "values": {"plasma_frequency_eV": 5.16, "rms_fermi_velocity_1e5_m_per_s": 8.83, "resistivity_times_mean_free_path_1e-16_ohm_m2": 16.7, "lowest_plasma_frequency_eV": 4.65, "highest_plasma_frequency_eV": 6.04, "resistivity_times_mean_free_path_along_best_axis_1e-16_ohm_m2": 13.4, "resistivity_times_mean_free_path_along_worst_axis_1e-16_ohm_m2": 19.1}, "ground_state": {"method": "r²SCAN", "program": "dft", "energy_above_hull_meV_per_atom": 0, "magnetic_order": "none"}, "notes_on_the_results": {"notes": ["The plasma frequency is 6.04 eV normal to the ab plane, 4.65 along b and 4.65 along a, with a root mean square of 5.16. On their own k-mesh, these sums have 0.35 states per eV and atom at the Fermi level.", "The resistivity times λ is 13.4 × 10⁻¹⁶ Ω m² at 2° from the normal to the ab plane, 19.0 along b and 19.1 at 2° from a, with a harmonic mean of 16.7."]}, "run_times": {"this_property": ["r²SCAN single point with band energies (5 atoms, 360 k-points, bands at 150 k-points): 31 s on 4 vCPUs (AMD EPYC).", "r²SCAN single point with band energies, 2 runs (5 atoms, 360 k-points): 9 s (bands at 320 k-points) and 10 s (bands at 447 k-points) on 16 vCPUs (AMD EPYC).", "BoltzTraP2, band interpolation and Boltzmann transport, 2 runs (5 atoms, 3 bands): 7 s (150 irreducible k-points) and 11 s (447 irreducible k-points) on 4 vCPUs (AMD EPYC).", "Together these used 8.3 vCPU-minutes."]}}